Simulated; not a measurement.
{"formula": "Ag2(NO3)Cl", "space_group": "Pnma", "property": "orbital make-up of the electronic states", "method": {"name": "r²SCAN, with Löwdin's projections of the states", "program": "our DFT code", "known_error": "In our tests on 61 crystals, our DFT code and VASP agreed within 0.05 eV on a centre and 1 point on a share nine times in ten, but another choice of orbitals often changes a share by 10 to 60% of itself, and typically moves a centre by 0.1 eV, or by 0.3 for an early metal's d and 0.7 for a metal's p."}, "notes": ["Our DFT code projects the states on free atoms' orbitals, made orthogonal by Löwdin's method, and our own script averages over energy, so counts and shares are approximate.", "A shell's centre is the mean energy of the middle 80% of its filled states, over all its element's atoms, and its marks are the means around their 10% and 90% points. Its count includes its share of the bonds, so a formally empty shell has one too.", "What a shell has below the lowest energy that is counted, as in the 2s bands of N, O and F, is left out, so its count can be short.", "Energies are from the valence-band top, and states are counted down to −12 eV. A shell may have gaps between its marks, so its centre is a mean and needn't be a level. Weight in a distant band can pull a mark far out, and the centre too.", "The shares of the highest filled and the lowest empty state are means over any states that are degenerate with them. Those within 0.3 eV can differ, since a flatter band nearby can outweigh that state.", "The remaining notes are on the crystal's structure and ground state.", "r²SCAN puts Cu's and Ag's filled d levels too high, so such a compound's gap is typically 0.8 to 1.5 eV too narrow, and can close."], "caution": "Some of these results are doubtful; see the notes after them.", "values": {"filled_shells": {"Ag 4d": {"electrons_per_atom": 9.9, "centre_eV": -1.82, "lower_mark_eV": -3.5, "upper_mark_eV": -0.8}, "N 2p": {"electrons_per_atom": 1.8, "centre_eV": -8.89, "lower_mark_eV": -9.2, "upper_mark_eV": -7.9}, "Cl 3p": {"electrons_per_atom": 5.6, "centre_eV": -3.17, "lower_mark_eV": -4.6, "upper_mark_eV": -0.6}, "O 2p": {"electrons_per_atom": 4.5, "centre_eV": -4.44, "lower_mark_eV": -9.4, "upper_mark_eV": -1.1}}, "shares_within_0.3_eV_of_the_valence_band_top_percent": {"Ag 4d": 55, "Cl 3p": 29, "O 2p": 13, "the rest": 2}, "shares_within_0.3_eV_of_the_conduction_band_bottom_percent": {"O 2p": 30, "N 2p": 24, "Cl 3p": 2, "Ag 4d": 2, "the rest": 42}, "shares_of_the_highest_filled_state_percent": {"Ag 4d": 54, "Cl 3p": 32, "O 2p": 12, "the rest": 2}, "shares_of_the_lowest_empty_state_percent": {"O 2p": 31, "N 2p": 25, "Ag 4d": 2, "Cl 3p": 1, "the rest": 42}}, "structure": {"cell": {"a": 6.508, "b": 5.068, "c": 12.649}, "sites": [["Ag", "4c", 0.1423, 0.25, 0.2495], ["Ag", "4c", 0.2429, 0.25, 0.969], ["N", "4c", 0.1476, 0.25, 0.6478], ["Cl", "4c", 0.3932, 0.25, 0.4113], ["O", "4c", 0.2968, 0.25, 0.7101], ["O", "8d", 0.0709, 0.036, 0.6165]], "relaxed_in": "r²SCAN", "starting_structure": "a measured one from the Crystallography Open Database"}, "ground_state": {"method": "r²SCAN", "program": "our DFT code", "energy_above_hull_meV_per_atom": 1, "magnetic_order": "none"}, "notes_on_the_results": {"notes": ["The rest of the states lies in shells that aren't named, such as most elements' outer s, or in no orbital, as between the atoms. At the conduction-band bottom it is so large that the named shells are a poor description. Most metals' empty p shells aren't projected on, so their neighbours' counts and shares take in part of that weight."]}, "run_times": {"this_property": ["Our DFT code, r²SCAN single point with density of states (28 atoms, 60 k-points, 495-point k-mesh for the density of states): 45 s on 16 vCPUs (AMD EPYC)."]}}